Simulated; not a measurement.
{"formula": "BaWO4", "space_group": "I4_1/a", "property": "how the gap and the moments change with volume and pressure", "method": {"name": "a calculation under pressure, starting from the crystal as relaxed in revPBE+D3", "program": "our DFT code", "run_in": "revPBE+D3", "as_run": ["Our DFT code calculated the response to pressure, in revPBE+D3."], "in_general": "The crystal is held at 2% less and more volume, or 1% if its gap is narrow, with its shape and atoms relaxed, in the ground state's own method and magnetic order. The gap is that method's own, and not a hybrid's. No slope counts where the two sides differ widely, as when another band edge or spin state takes over. Our DFT code or VASP gives each cell's forces, stress, moments and levels. Our DFT code relaxes the atoms, and our own scripts do so for VASP, whose stress they correct for its cutoff. They also choose the cells and take differences."}, "structure": {"origin_choice": 2, "cell": {"a": 5.662, "c": 12.792}, "sites": [["Ba", "4a", 0, 0.25, 0.125], ["W", "4b", 0, 0.25, 0.625], ["O", "16f", 0.1237, 0.0176, 0.7033]], "relaxed_in": "revPBE+D3", "starting_structure": "a calculated one from the Materials Project"}, "values": {"gap's_slope_with_the_logarithm_of_the_volume_in_eV": 0.19, "gap's_slope_with_pressure_in_meV_per_GPa": -3.3, "least_direct_gap's_slope_with_the_logarithm_of_the_volume_in_eV": -0.23, "growth_of_the_moments_for_1%_more_volume_in_%": null, "bulk_modulus_under_hydrostatic_pressure_in_GPa": 56}, "notes_on_the_results": {"notes": ["Our DFT code calculated the response to pressure, in revPBE+D3.", "Under pressure: with 2% less and more volume (steps of 0.02 in ln V), and the shape and atoms relaxed, the pressure changes by +1.18 and −1.07 GPa, which is a bulk modulus of 56.3 GPa. Each 1% of volume changes a by 0.29% and c by 0.43%.", "The revPBE+D3 gap changes by −4 meV when squeezed and by +4 meV when stretched, so dE/d ln V is 0.19 eV and dE/dP is −3.3 meV per GPa.", "The least direct gap changes by +5 meV when squeezed and by −4 meV when stretched, so its dE/d ln V is −0.23 eV and its dE/dP is 4.1 meV per GPa."]}, "run_times": {"this_calculation": ["Our DFT code, revPBE+D3 relaxation in a fixed cell, 5 runs (12 atoms, 200 k-points): from 2 s (1 step) to 12 s (4 steps) on 16 vCPUs, summing to 38 s.", "Our DFT code, revPBE+D3 single point with band energies, 3 runs (12 atoms, 4×4×4 k-mesh, bands at 44 k-points): 5 to 19 s each on 4 vCPUs, summing to 30 s.", "Together these used 12 vCPU-minutes."]}}